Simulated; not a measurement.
{"formula": "Ga2Al4O9", "space_group": "P-3c1", "property": "shifts of the vibrations at Γ with pressure", "method": {"name": "harmonic modes at Γ, from force constants by perturbation theory in r²SCAN, in cells with 2% less and more volume, with the shape and atoms relaxed", "program": "The DFT code, with our own scripts for the modes and their slopes", "known_error": "In our tests on 14 insulators without moments, half of 62 measured slopes, all under 10 cm⁻¹ per GPa, were met within 0.4, and nine in ten within 1.1."}, "notes": ["A Grüneisen parameter is −d ln ν/d ln V, and a slope is that times the frequency over the bulk modulus, both at zero pressure and 0 K.", "In our tests, two codes' Grüneisen parameters differed by up to 0.15 for lines above 170 cm⁻¹, and mostly by up to 0.4 for those from 90 to 150, and none under 90 was compared. For a line near 90 cm⁻¹ that pressure softens fast, they were −5.9 and −4.4.", "Polar modes are taken at their transverse frequencies.", "The remaining notes are on the crystal's structure and ground state.", "The gap in r²SCAN is typically 20 to 30% too narrow, by our tests."], "structure": {"cell": {"a": 4.835, "c": 13.152}, "sites": [["Ga", "4c", 0, 0, 0.1448], ["Al", "4d", "1/3", "2/3", 0.018], ["Al", "4d", "1/3", "2/3", 0.3142], ["O", "6f", 0.3159, 0, 0.25], ["O", "12g", 0.0275, 0.3713, 0.918]], "relaxed_in": "r²SCAN", "starting_structure": "a calculated one from the Alexandria database"}, "values": {"highest_mode_slope_cm-1_per_GPa": 3.9, "highest_mode_gruneisen_parameter": 1.17, "least_gruneisen_parameter_of_modes_from_50_cm-1": 0.73, "modes": [{"frequency_cm-1": 118, "symmetry": "Eu", "allowed_in": "infrared", "gruneisen_parameter": 2.1, "slope_cm-1_per_GPa": 1.0, "kinetic_energy_and_motion": "Ga 44%, O 31%, Al 25%"}, {"frequency_cm-1": 127, "symmetry": "Eg", "allowed_in": "Raman", "gruneisen_parameter": 1.6, "slope_cm-1_per_GPa": 0.8, "kinetic_energy_and_motion": "Ga 45%, O 30%, Al 25%"}, {"frequency_cm-1": 181, "symmetry": "A2g", "allowed_in": "neither Raman nor infrared", "gruneisen_parameter": 1.28, "slope_cm-1_per_GPa": 0.9, "kinetic_energy_and_motion": "Ga 90%"}, {"frequency_cm-1": 198, "symmetry": "Eg", "allowed_in": "Raman", "gruneisen_parameter": 1.71, "slope_cm-1_per_GPa": 1.4, "kinetic_energy_and_motion": "Ga 83%"}, {"frequency_cm-1": 200, "symmetry": "A2u", "allowed_in": "infrared", "gruneisen_parameter": 1.66, "slope_cm-1_per_GPa": 1.3, "kinetic_energy_and_motion": "Ga 60%, Al 24%, O 16%"}, {"frequency_cm-1": 234, "symmetry": "A1u", "allowed_in": "neither Raman nor infrared", "gruneisen_parameter": 1.61, "slope_cm-1_per_GPa": 1.5, "kinetic_energy_and_motion": "Ga 71%, O 19%"}, {"frequency_cm-1": 247, "symmetry": "A1g", "allowed_in": "Raman", "gruneisen_parameter": 1.59, "slope_cm-1_per_GPa": 1.6, "kinetic_energy_and_motion": "Ga 74%, Al 24%"}, {"frequency_cm-1": 263, "symmetry": "A1u", "allowed_in": "neither Raman nor infrared", "gruneisen_parameter": 0.73, "slope_cm-1_per_GPa": 0.8, "kinetic_energy_and_motion": "Al 54%, O 30%, Ga 16%"}, {"frequency_cm-1": 266, "symmetry": "Eu", "allowed_in": "infrared", "gruneisen_parameter": 1.79, "slope_cm-1_per_GPa": 1.9, "kinetic_energy_and_motion": "Al 54%, O 39%"}, {"frequency_cm-1": 273, "symmetry": "A2g", "allowed_in": "neither Raman nor infrared", "gruneisen_parameter": 1.78, "slope_cm-1_per_GPa": 2.0, "kinetic_energy_and_motion": "Al 74%, O 25%"}, {"frequency_cm-1": 297, "symmetry": "Eu", "allowed_in": "infrared", "gruneisen_parameter": 1.53, "slope_cm-1_per_GPa": 1.8, "kinetic_energy_and_motion": "Ga 46%, Al 29%, O 25%"}, {"frequency_cm-1": 327, "symmetry": "Eg", "allowed_in": "Raman", "gruneisen_parameter": 1.49, "slope_cm-1_per_GPa": 2.0, "kinetic_energy_and_motion": "Ga 46%, O 35%, Al 19%; stretches Ga–O"}, {"frequency_cm-1": 334, "symmetry": "Eu", "allowed_in": "infrared", "gruneisen_parameter": 1.45, "slope_cm-1_per_GPa": 1.9, "kinetic_energy_and_motion": "Ga 46%, O 46%; stretches Ga–O"}, {"frequency_cm-1": 337, "symmetry": "A1g", "allowed_in": "Raman", "gruneisen_parameter": 1.15, "slope_cm-1_per_GPa": 1.6, "kinetic_energy_and_motion": "Al 77%, Ga 16%"}, {"frequency_cm-1": 356, "symmetry": "Eg", "allowed_in": "Raman", "gruneisen_parameter": 1.05, "slope_cm-1_per_GPa": 1.5, "kinetic_energy_and_motion": "O 81%"}, {"frequency_cm-1": 360, "symmetry": "Eg", "allowed_in": "Raman", "gruneisen_parameter": 1.13, "slope_cm-1_per_GPa": 1.6, "kinetic_energy_and_motion": "O 89%"}, {"frequency_cm-1": 368, "symmetry": "A2g", "allowed_in": "neither Raman nor infrared", "gruneisen_parameter": 1.47, "slope_cm-1_per_GPa": 2.2, "kinetic_energy_and_motion": "Al 90%"}, {"frequency_cm-1": 369, "symmetry": "A2u", "allowed_in": "infrared", "gruneisen_parameter": 1.51, "slope_cm-1_per_GPa": 2.2, "kinetic_energy_and_motion": "O 55%, Al 44%; stretches Al–O"}, {"frequency_cm-1": 390, "symmetry": "Eu", "allowed_in": "infrared", "gruneisen_parameter": 0.99, "slope_cm-1_per_GPa": 1.6, "kinetic_energy_and_motion": "O 78%, Al 21%"}, {"frequency_cm-1": 402, "symmetry": "Eu", "allowed_in": "infrared", "gruneisen_parameter": 1.39, "slope_cm-1_per_GPa": 2.2, "kinetic_energy_and_motion": "O 60%, Al 31%"}, {"frequency_cm-1": 403, "symmetry": "Eg", "allowed_in": "Raman", "gruneisen_parameter": 1.35, "slope_cm-1_per_GPa": 2.2, "kinetic_energy_and_motion": "O 74%, Al 22%"}, {"frequency_cm-1": 419, "symmetry": "Eg", "allowed_in": "Raman", "gruneisen_parameter": 1.17, "slope_cm-1_per_GPa": 2.0, "kinetic_energy_and_motion": "O 59%, Al 40%"}, {"frequency_cm-1": 431, "symmetry": "Eu", "allowed_in": "infrared", "gruneisen_parameter": 1.3, "slope_cm-1_per_GPa": 2.3, "kinetic_energy_and_motion": "O 73%, Al 26%"}, {"frequency_cm-1": 441, "symmetry": "A1g", "allowed_in": "Raman", "gruneisen_parameter": 1.24, "slope_cm-1_per_GPa": 2.2, "kinetic_energy_and_motion": "Al 59%, O 38%"}, {"frequency_cm-1": 442, "symmetry": "Eg", "allowed_in": "Raman", "gruneisen_parameter": 1.48, "slope_cm-1_per_GPa": 2.6, "kinetic_energy_and_motion": "O 56%, Al 39%; stretches Al–O"}, {"frequency_cm-1": 445, "symmetry": "A2u", "allowed_in": "infrared", "gruneisen_parameter": 1.39, "slope_cm-1_per_GPa": 2.5, "kinetic_energy_and_motion": "O 62%, Al 38%"}, {"frequency_cm-1": 461, "symmetry": "Eu", "allowed_in": "infrared", "gruneisen_parameter": 1.4, "slope_cm-1_per_GPa": 2.6, "kinetic_energy_and_motion": "Al 72%, O 24%"}, {"frequency_cm-1": 474, "symmetry": "Eg", "allowed_in": "Raman", "gruneisen_parameter": 1.68, "slope_cm-1_per_GPa": 3.2, "kinetic_energy_and_motion": "Al 56%, O 44%; stretches Al–O"}, {"frequency_cm-1": 493, "symmetry": "A1u", "allowed_in": "neither Raman nor infrared", "gruneisen_parameter": 1.33, "slope_cm-1_per_GPa": 2.6, "kinetic_energy_and_motion": "O 78%, Al 22%"}, {"frequency_cm-1": 494, "symmetry": "Eu", "allowed_in": "infrared", "gruneisen_parameter": 1.83, "slope_cm-1_per_GPa": 3.6, "kinetic_energy_and_motion": "O 64%, Al 33%; stretches Al–O"}, {"frequency_cm-1": 502, "symmetry": "A2g", "allowed_in": "neither Raman nor infrared", "gruneisen_parameter": 0.96, "slope_cm-1_per_GPa": 1.9, "kinetic_energy_and_motion": "O 91%"}, {"frequency_cm-1": 517, "symmetry": "A2g", "allowed_in": "neither Raman nor infrared", "gruneisen_parameter": 0.94, "slope_cm-1_per_GPa": 1.9, "kinetic_energy_and_motion": "O 99%"}, {"frequency_cm-1": 520, "symmetry": "Eg", "allowed_in": "Raman", "gruneisen_parameter": 1.7, "slope_cm-1_per_GPa": 3.5, "kinetic_energy_and_motion": "O 65%, Al 34%; stretches Al–O"}, {"frequency_cm-1": 522, "symmetry": "A1g", "allowed_in": "Raman", "gruneisen_parameter": 1.14, "slope_cm-1_per_GPa": 2.4, "kinetic_energy_and_motion": "O 67%, Al 30%"}, {"frequency_cm-1": 530, "symmetry": "Eu", "allowed_in": "infrared", "gruneisen_parameter": 1.81, "slope_cm-1_per_GPa": 3.9, "kinetic_energy_and_motion": "O 77%, Al 22%; stretches Al–O"}, {"frequency_cm-1": 532, "symmetry": "A1u", "allowed_in": "neither Raman nor infrared", "gruneisen_parameter": 1.06, "slope_cm-1_per_GPa": 2.3, "kinetic_energy_and_motion": "Al 69%, O 20%"}, {"frequency_cm-1": 533, "symmetry": "Eg", "allowed_in": "Raman", "gruneisen_parameter": 1.45, "slope_cm-1_per_GPa": 3.1, "kinetic_energy_and_motion": "Al 63%, O 35%"}, {"frequency_cm-1": 538, "symmetry": "Eg", "allowed_in": "Raman", "gruneisen_parameter": 1.3, "slope_cm-1_per_GPa": 2.8, "kinetic_energy_and_motion": "Al 63%, O 35%"}, {"frequency_cm-1": 546, "symmetry": "A2u", "allowed_in": "infrared", "gruneisen_parameter": 1.06, "slope_cm-1_per_GPa": 2.3, "kinetic_energy_and_motion": "O 76%, Al 21%"}, {"frequency_cm-1": 547, "symmetry": "Eu", "allowed_in": "infrared", "gruneisen_parameter": 1.96, "slope_cm-1_per_GPa": 4.3, "kinetic_energy_and_motion": "O 68%, Al 31%; stretches Al–O"}, {"frequency_cm-1": 573, "symmetry": "A2u", "allowed_in": "infrared", "gruneisen_parameter": 1.77, "slope_cm-1_per_GPa": 4.1, "kinetic_energy_and_motion": "O 84%, Al 16%; stretches Al–O"}, {"frequency_cm-1": 605, "symmetry": "A1g", "allowed_in": "Raman", "gruneisen_parameter": 1.37, "slope_cm-1_per_GPa": 3.3, "kinetic_energy_and_motion": "O 99%; stretches Ga–O"}, {"frequency_cm-1": 613, "symmetry": "Eu", "allowed_in": "infrared", "gruneisen_parameter": 1.47, "slope_cm-1_per_GPa": 3.6, "kinetic_energy_and_motion": "O 93%; stretches Al–O"}, {"frequency_cm-1": 616, "symmetry": "A1u", "allowed_in": "neither Raman nor infrared", "gruneisen_parameter": 1.32, "slope_cm-1_per_GPa": 3.3, "kinetic_energy_and_motion": "O 95%; stretches Ga–O and Al–O"}, {"frequency_cm-1": 643, "symmetry": "Eg", "allowed_in": "Raman", "gruneisen_parameter": 1.62, "slope_cm-1_per_GPa": 4.2, "kinetic_energy_and_motion": "O 91%; stretches Al–O"}, {"frequency_cm-1": 644, "symmetry": "Eu", "allowed_in": "infrared", "gruneisen_parameter": 1.53, "slope_cm-1_per_GPa": 4.0, "kinetic_energy_and_motion": "O 93%; stretches Al–O and Ga–O"}, {"frequency_cm-1": 647, "symmetry": "A2g", "allowed_in": "neither Raman nor infrared", "gruneisen_parameter": 1.44, "slope_cm-1_per_GPa": 3.7, "kinetic_energy_and_motion": "O 97%; stretches Al–O"}, {"frequency_cm-1": 651, "symmetry": "A1g", "allowed_in": "Raman", "gruneisen_parameter": 1.39, "slope_cm-1_per_GPa": 3.6, "kinetic_energy_and_motion": "O 98%; stretches Al–O"}, {"frequency_cm-1": 670, "symmetry": "A2u", "allowed_in": "infrared", "gruneisen_parameter": 1.26, "slope_cm-1_per_GPa": 3.4, "kinetic_energy_and_motion": "O 99%; stretches Al–O"}, {"frequency_cm-1": 677, "symmetry": "A1u", "allowed_in": "neither Raman nor infrared", "gruneisen_parameter": 1.19, "slope_cm-1_per_GPa": 3.2, "kinetic_energy_and_motion": "O 97%; stretches Al–O"}, {"frequency_cm-1": 696, "symmetry": "Eu", "allowed_in": "infrared", "gruneisen_parameter": 1.64, "slope_cm-1_per_GPa": 4.6, "kinetic_energy_and_motion": "O 94%; stretches Al–O"}, {"frequency_cm-1": 712, "symmetry": "Eg", "allowed_in": "Raman", "gruneisen_parameter": 1.54, "slope_cm-1_per_GPa": 4.4, "kinetic_energy_and_motion": "O 97%; stretches Al–O and Ga–O"}, {"frequency_cm-1": 729, "symmetry": "Eg", "allowed_in": "Raman", "gruneisen_parameter": 1.58, "slope_cm-1_per_GPa": 4.6, "kinetic_energy_and_motion": "O 97%; stretches Al–O and Ga–O"}, {"frequency_cm-1": 738, "symmetry": "A2g", "allowed_in": "neither Raman nor infrared", "gruneisen_parameter": 1.39, "slope_cm-1_per_GPa": 4.1, "kinetic_energy_and_motion": "O 99%; stretches Al–O and Ga–O"}, {"frequency_cm-1": 755, "symmetry": "A1g", "allowed_in": "Raman", "gruneisen_parameter": 1.32, "slope_cm-1_per_GPa": 4.0, "kinetic_energy_and_motion": "O 88%; stretches Al–O and Ga–O"}, {"frequency_cm-1": 785, "symmetry": "A2u", "allowed_in": "infrared", "gruneisen_parameter": 1.24, "slope_cm-1_per_GPa": 3.9, "kinetic_energy_and_motion": "O 72%, Al 28%; stretches Al–O"}, {"frequency_cm-1": 794, "symmetry": "A2g", "allowed_in": "neither Raman nor infrared", "gruneisen_parameter": 1.24, "slope_cm-1_per_GPa": 4.0, "kinetic_energy_and_motion": "O 70%, Al 25%; stretches Al–O"}, {"frequency_cm-1": 819, "symmetry": "A1u", "allowed_in": "neither Raman nor infrared", "gruneisen_parameter": 1.17, "slope_cm-1_per_GPa": 3.9, "kinetic_energy_and_motion": "O 60%, Al 38%; stretches Al–O"}], "bulk_modulus_GPa": 249, "percent_change_of_axes_for_1_percent_of_volume": {"a": 0.32, "c": 0.36}}, "ground_state": {"method": "r²SCAN", "program": "dft", "energy_above_hull_meV_per_atom": 14, "magnetic_order": "none"}, "notes_on_the_results": {"notes": ["A separate calculation of its harmonic spectrum, by frozen waves, found no imaginary mode at its own wavevectors."]}, "run_times": {"this_property": ["r²SCAN relaxation in a fixed cell, 5 runs (30 atoms, 192 k-points): from 10 s (2 steps) to 33 s (5 steps) on 16 vCPUs, summing to 96 s.", "r²SCAN DFPT Γ-point phonons with their ground state, 3 runs (30 atoms, 50 k-points): 33 to 39 s each on 16 vCPUs, summing to 1.8 min.", "Together these used 54 vCPU-minutes."]}}